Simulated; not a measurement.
{"material": "amorphous SiO₂/largely crystalline HfO₂ with an oxide layer of 75% Li and 25% Dy", "family": "dipole layers between amorphous silica and largely crystalline hafnia", "design": {"dopant": "Li", "codopant": "Dy", "share": 25}, "added_cations_1e14_per_cm2": {"Dy": 1.81, "Li": 5.44}, "method": "Learned potentials made this structure. NEP89 quenched the two films, and PET-MAD relaxed them, and then, with every mass set to 25 u, melted the middle of the stack at 5000 K, held it at 3200 K for 4.5 ps, cooled it to 1400 K in 9 ps and then to 100 K, and relaxed it. r²SCAN in our DFT code at 500 eV (PAW, Γ point, dipole correction) then relaxed it for up to 12 steps, towards 0.12 eV/Å. Atoms tagged 0 stayed where the potentials put them, and those tagged 2 moved as one body. The undoped stacks' and crystalline oxides' values were calculated beforehand in our DFT code, with the same PAW files. A threshold shift is the vacuum step of a blank, which is the same stack with a layer of HfO₂, less this stack's. The learned potential is poor for open 4f shells, so it melted Y in place of Dy, and only the DFT relaxation tells the two apart. There Dy is trivalent, with its 4f electrons held in the core, so their levels are left out of the gap.", "check_against_measurements": "This method missed its check: for six elements, differences between mean shifts were 0.32 V off, where 0.25 was allowed and predicting no change gives 0.44. That supports a large change's direction, and not its size. The other quantities are unchecked. Measured with Dy alone, in other stacks: about −0.25 V from a 1 nm cap, of which an unknown share reached the interface (Van Elshocht et al., Journal of Vacuum Science and Technology B 27, 209, 2009). No measured shift was compared for Li.", "limits": "There is no silicon channel, gate metal or fixed charge, and the layer was put at the interface by hand. The potentials have no explicit long-range electrostatics. PET-MAD's energies favour large dipoles more than r²SCAN's do, so it probably exaggerates differences between layers. The slab's free faces can set its gap. The melt's height is fixed by an assumed volume for each oxide, which the added thickness mostly repeats.", "note": "This is one small glass. Its step scatters from glass to glass by 0.6 to 1.2 V, depending on the layer, so only the mean of many is a prediction. A state's shares are as our DFT code divides it among the atoms, and another division would give other shares.", "caution": "Some of these results are doubtful; see the notes after them.", "zero_of_the_shifts": "The blank only adds HfO₂ to HfO₂, which should shift nothing, yet its vacuum step lies 0.26 ± 0.05 V from that of the stack with no layer, for an unknown cause. So the zero of these shifts is unsure by about that much, and those from the blank were mostly more negative than the measured ones.", "threshold_shift_of_all_cells_V": {"mean": -0.707, "standard_error": 0.075, "cells": 128, "mean_from_the_stack_with_no_layer": -0.443}, "r2SCAN": {"vacuum_step_hafnia_less_silica_eV": 0.207, "slab_gap_eV": 3.846, "highest_filled_state_shares": {"O": 0.95, "Si": 0.0, "Hf": 0.05, "Li": 0.0, "Dy": 0.0}, "lowest_empty_state_shares": {"O": 0.69, "Si": 0.25, "Hf": 0.03, "Li": 0.04, "Dy": 0.0}, "threshold_shift_V": -2.068, "largest_force_left_eV_per_angstrom": 0.095, "dopants": {"Dy": {"effective_coordination_number": 5.21, "oxygen_bond_angstrom": 2.264, "share_of_its_oxygens_on_Si": 0.25, "share_of_its_oxygens_on_Hf": 1.0}, "Li": {"effective_coordination_number": 2.9, "oxygen_bond_angstrom": 1.95, "share_of_its_oxygens_on_Si": 0.44, "share_of_its_oxygens_on_Hf": 0.75}}, "Si_O_Si_bridges": 41, "oxygens_on_one_Si": 14, "O_O_bonds": 0}, "structure_from_the_learned_potentials": {"cell_angstrom": [10.5, 10.5, 28.0], "elements": "O O O O Si O Si O O O O O Si O O Si Si Si O Si Si O O O Si O Si O O Si O O O Si O O O O O Si Si O O Si O O O O O Si Si O O O O O O Si Si O Si O O O Si Si O O Si O O Si O Hf Hf O O O O O O O O O O O O Hf O O Hf Hf O O O Hf Hf O O Hf O Hf Hf O Hf Hf Hf Hf O O Hf O Hf O O O O O O O O O O Hf O O O O Hf Hf Hf Hf O O O O Hf O Hf O O Hf O O Li O Dy Li O Li Dy O Li Li O O Li O", "tags": "01001111001000010100011011110001001000001110110010001011111100011010110121211222221112211222122211121112112111222212111121112122211212222221211111111111111111", "positions_angstrom": [[7.958, 3.794, 7.792], [6.308, 8.626, 10.119], [5.118, 6.359, 5.492], [9.864, 5.05, 6.241], [2.957, 9.567, 9.79], [0.704, 2.74, 9.878], [2.952, 4.419, 11.293], [2.849, 1.543, 13.944], [9.252, 0.925, 7.943], [0.346, 1.408, 5.81], [5.004, 3.023, 15.265], [6.62, 9.999, 7.806], [1.799, 3.466, 8.754], [5.679, 4.941, 7.58], [5.818, 0.955, 5.633], [2.615, 7.707, 17.091], [1.825, 1.175, 6.488], [7.5, 0.872, 11.778], [1.164, 7.209, 6.698], [4.845, 2.131, 6.183], [5.746, 4.946, 5.948], [6.422, 3.665, 9.878], [6.976, 4.436, 12.33], [1.703, 10.051, 6.493], [0.93, 1.252, 10.682], [5.714, 6.097, 10.67], [6.768, 7.286, 10.859], [4.484, 4.176, 11.764], [5.318, 7.782, 7.821], [0.31, 5.913, 7.272], [3.46, 8.271, 6.147], [2.133, 3.472, 12.254], [8.858, 8.914, 8.972], [5.643, 9.071, 8.755], [3.311, 8.644, 11.06], [2.117, 8.838, 8.572], [7.311, 4.863, 5.483], [4.976, 3.59, 5.431], [1.847, 2.175, 7.776], [2.095, 8.552, 6.973], [9.428, 7.503, 9.544], [9.427, 7.678, 13.114], [7.746, 0.674, 10.131], [9.296, 1.217, 6.314], [1.119, 0.744, 15.903], [3.004, 3.938, 9.705], [4.357, 10.012, 9.072], [9.771, 6.56, 8.298], [8.185, 6.758, 10.296], [6.4, 3.652, 8.264], [5.002, 7.804, 6.221], [8.697, 2.614, 5.737], [8.428, 2.259, 11.996], [8.28, 0.032, 5.764], [10.255, 0.268, 10.194], [9.803, 5.949, 16.358], [2.282, 5.893, 11.481], [8.963, 0.013, 9.269], [8.364, 3.695, 12.794], [0.132, 7.489, 10.595], [6.719, 10.214, 6.168], [3.318, 1.574, 5.91], [5.481, 2.404, 7.693], [0.767, 1.425, 12.271], [1.575, 2.4, 13.346], [8.514, 4.124, 6.295], [2.296, 0.5, 10.24], [6.064, 8.851, 5.544], [5.906, 4.56, 11.146], [6.9, 7.74, 12.383], [1.253, 4.799, 8.005], [8.063, 8.575, 13.147], [6.433, 2.437, 20.745], [10.167, 0.714, 17.202], [7.898, 2.435, 22.138], [9.569, 2.653, 17.136], [7.912, 4.675, 18.617], [1.18, 5.938, 20.748], [1.18, 9.442, 20.745], [1.182, 2.44, 20.755], [9.156, 9.45, 20.547], [3.944, 7.691, 22.504], [7.626, 8.543, 14.693], [1.626, 8.44, 16.05], [2.272, 9.251, 13.536], [6.75, 4.183, 22.567], [3.907, 9.452, 20.548], [2.74, 10.353, 15.118], [2.658, 8.556, 18.452], [3.942, 4.189, 22.514], [5.32, 7.686, 21.038], [7.902, 5.934, 22.136], [9.585, 4.608, 12.246], [1.505, 7.69, 22.557], [9.158, 2.438, 20.556], [5.314, 0.688, 21.037], [6.605, 3.93, 15.633], [0.424, 0.546, 18.922], [0.017, 7.622, 18.938], [0.064, 0.69, 21.04], [5.27, 0.663, 18.973], [2.947, 7.608, 12.802], [5.597, 8.395, 15.193], [6.755, 7.685, 22.563], [6.257, 5.921, 18.33], [7.968, 9.198, 18.242], [7.902, 9.439, 22.134], [4.5, 9.435, 18.288], [6.329, 9.243, 17.129], [9.366, 9.336, 16.838], [2.652, 5.938, 22.134], [6.429, 9.437, 20.748], [2.651, 2.439, 22.142], [9.19, 4.189, 22.511], [4.894, 4.4, 18.824], [1.498, 0.687, 22.566], [3.722, 0.25, 16.9], [4.124, 8.008, 16.534], [8.243, 0.685, 18.387], [0.467, 4.484, 18.93], [9.189, 0.687, 22.512], [2.405, 6.132, 17.383], [6.192, 5.741, 16.353], [9.616, 5.98, 18.34], [6.747, 0.688, 22.563], [7.896, 7.195, 18.361], [3.94, 0.69, 22.51], [1.502, 4.191, 22.569], [0.067, 7.69, 21.035], [8.23, 2.671, 18.557], [0.167, 6.272, 12.178], [0.066, 4.187, 21.043], [5.311, 7.601, 18.973], [9.157, 5.94, 20.551], [9.194, 7.691, 22.504], [3.91, 5.935, 20.551], [2.651, 9.442, 22.132], [3.907, 2.442, 20.556], [5.314, 4.184, 21.042], [1.253, 6.747, 13.714], [6.431, 5.933, 20.752], [2.558, 4.759, 18.731], [4.554, 7.298, 13.832], [6.721, 2.784, 17.226], [4.758, 2.007, 13.683], [4.797, 9.986, 14.479], [10.202, 7.737, 15.32], [1.656, 2.679, 16.052], [8.219, 3.624, 14.398], [4.778, 10.218, 12.565], [4.561, 2.214, 17.556], [8.22, 10.054, 12.484], [9.92, 3.941, 15.5], [9.12, 2.87, 9.955], [6.01, 1.079, 12.25], [2.656, 3.257, 17.581], [1.064, 9.248, 18.898], [0.749, 3.136, 14.472]]}, "structure_after_r2SCAN": {"cell_angstrom": [10.5, 10.5, 28.0], "elements": "O O O O Si O Si O O O O O Si O O Si Si Si O Si Si O O O Si O Si O O Si O O O Si O O O O O Si Si O O Si O O O O O Si Si O O O O O O Si Si O Si O O O Si Si O O Si O O Si O Hf Hf O O O O O O O O O O O O Hf O O Hf Hf O O O Hf Hf O O Hf O Hf Hf O Hf Hf Hf Hf O O Hf O Hf O O O O O O O O O O Hf O O O O Hf Hf Hf Hf O O O O Hf O Hf O O Hf O O Li O Dy Li O Li Dy O Li Li O O Li O", "tags": "01001111001000010100011011110001001000001110110010001011111100011010110121211222221112211222122211121112112111222212111121112122211212222221211111111111111111", "positions_angstrom": [[7.958, 3.794, 7.792], [6.321, 8.643, 10.118], [5.118, 6.359, 5.492], [9.864, 5.05, 6.241], [2.969, 9.538, 9.787], [0.754, 2.724, 9.9], [3.012, 4.394, 11.242], [3.037, 1.532, 13.846], [9.252, 0.925, 7.943], [0.346, 1.408, 5.81], [5.191, 3.08, 15.251], [6.62, 9.999, 7.806], [1.799, 3.466, 8.754], [5.679, 4.941, 7.58], [5.818, 0.955, 5.633], [2.837, 7.765, 16.991], [1.825, 1.175, 6.488], [7.568, 0.919, 11.757], [1.164, 7.209, 6.698], [4.845, 2.131, 6.183], [5.746, 4.946, 5.948], [6.425, 3.702, 9.873], [7.048, 4.45, 12.329], [1.703, 10.051, 6.493], [0.975, 1.231, 10.714], [5.772, 6.142, 10.727], [6.826, 7.335, 10.884], [4.535, 4.206, 11.747], [5.318, 7.782, 7.821], [0.31, 5.913, 7.272], [3.46, 8.271, 6.147], [2.212, 3.378, 12.131], [8.858, 8.914, 8.972], [5.643, 9.071, 8.755], [3.344, 8.559, 10.99], [2.117, 8.838, 8.572], [7.311, 4.863, 5.483], [4.976, 3.59, 5.431], [1.847, 2.175, 7.776], [2.095, 8.552, 6.973], [9.459, 7.515, 9.54], [9.591, 7.754, 13.021], [7.77, 0.685, 10.12], [9.296, 1.217, 6.314], [1.309, 0.784, 15.766], [3.048, 3.937, 9.647], [4.357, 10.012, 9.072], [9.771, 6.56, 8.298], [8.225, 6.781, 10.308], [6.4, 3.652, 8.264], [5.002, 7.804, 6.221], [8.697, 2.614, 5.737], [8.514, 2.304, 11.947], [8.28, 0.032, 5.764], [10.283, 0.277, 10.194], [10.038, 6.013, 16.228], [2.328, 5.854, 11.444], [8.987, 0.021, 9.272], [8.469, 3.744, 12.744], [0.206, 7.498, 10.535], [6.719, 10.214, 6.168], [3.318, 1.574, 5.91], [5.481, 2.404, 7.693], [0.828, 1.385, 12.308], [1.727, 2.371, 13.318], [8.514, 4.124, 6.295], [2.327, 0.465, 10.265], [6.064, 8.851, 5.544], [5.962, 4.593, 11.158], [7.032, 7.834, 12.386], [1.253, 4.799, 8.005], [8.239, 8.652, 13.103], [6.81, 2.508, 20.608], [10.401, 0.752, 17.122], [8.274, 2.506, 22.0], [9.857, 2.714, 17.063], [8.236, 4.757, 18.494], [1.556, 6.009, 20.611], [1.557, 9.513, 20.607], [1.559, 2.512, 20.617], [9.532, 9.522, 20.41], [4.321, 7.762, 22.366], [7.867, 8.6, 14.659], [1.814, 8.524, 15.995], [2.538, 9.284, 13.469], [7.127, 4.254, 22.43], [4.284, 9.523, 20.411], [2.945, 10.367, 15.1], [2.944, 8.57, 18.376], [4.319, 4.26, 22.377], [5.697, 7.757, 20.901], [8.279, 6.006, 21.999], [9.667, 4.642, 12.124], [1.882, 7.761, 22.42], [9.535, 2.51, 20.418], [5.691, 0.759, 20.9], [6.793, 3.999, 15.566], [0.781, 0.614, 18.776], [0.421, 7.648, 18.8], [0.441, 0.762, 20.902], [5.642, 0.688, 18.838], [3.086, 7.594, 12.788], [5.808, 8.45, 15.072], [7.132, 7.757, 22.426], [6.608, 6.011, 18.22], [8.093, 9.304, 18.138], [8.279, 9.51, 21.996], [4.742, 9.51, 18.173], [6.527, 9.328, 16.947], [9.55, 9.397, 16.78], [3.029, 6.009, 21.996], [6.806, 9.508, 20.611], [3.028, 2.51, 22.005], [9.567, 4.261, 22.374], [5.25, 4.486, 18.691], [1.875, 0.759, 22.429], [3.925, 0.364, 16.849], [4.316, 8.136, 16.393], [8.542, 0.756, 18.335], [0.798, 4.572, 18.802], [9.566, 0.758, 22.375], [2.7, 6.179, 17.211], [6.469, 5.844, 16.245], [9.944, 6.059, 18.229], [7.124, 0.759, 22.426], [8.246, 7.303, 18.253], [4.317, 0.762, 22.373], [1.878, 4.263, 22.431], [0.444, 7.762, 20.898], [8.517, 2.748, 18.471], [0.291, 6.301, 12.128], [0.443, 4.258, 20.906], [5.68, 7.713, 18.828], [9.534, 6.012, 20.414], [9.571, 7.763, 22.367], [4.286, 6.006, 20.414], [3.028, 9.513, 21.995], [4.284, 2.514, 20.419], [5.691, 4.255, 20.905], [1.371, 6.8, 13.665], [6.808, 6.005, 20.614], [2.873, 4.883, 18.634], [4.724, 7.31, 13.755], [7.0, 2.857, 17.136], [4.957, 1.977, 13.745], [5.016, 10.055, 14.403], [10.355, 7.842, 15.261], [1.891, 2.774, 16.041], [8.406, 3.677, 14.344], [4.733, 10.364, 12.528], [4.842, 2.298, 17.535], [8.342, 10.14, 12.463], [10.157, 4.021, 15.46], [9.302, 2.942, 10.199], [6.09, 1.147, 12.237], [2.952, 3.358, 17.529], [1.356, 9.313, 18.768], [0.975, 3.192, 14.433]]}, "notes_on_the_results": {"known_limit": "Where our DFT code holds a lanthanide's 4f shell in the core, it uses pslibrary's PAW files with an added f projector. That projector was set by agreement with VASP, so a repeat in VASP isn't wholly independent. "}, "run_times": ["melt and quench of 2 cells with the learned potential PET-MAD, 64 runs (158 atoms): 2,567 to 4,824 s each on 4 vCPUs (AMD EPYC, Intel Xeon).", "r²SCAN relaxation in our DFT code, 128 runs (158 atoms): 110 to 700 s each on 16 vCPUs (AMD EPYC, Intel Xeon).", "HSE06 single point in our DFT code, 4 runs (158 atoms): 462 to 659 s each on 16 vCPUs (AMD EPYC)."]}